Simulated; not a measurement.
{"formula": "Ga4SnO7", "space_group": "Pmn2_1", "property": "point defect", "of": {"defect": "Sb on Sn's site"}, "method": {"name": "HSE06 supercell at one k-point, with the atoms held where r²SCAN left them after a search in PBEsol, and corrected for its size", "program": "VASP 6.6.1, with our DFT code for the band gap and the permittivities, and pydefect 0.10.1 for the correction"}, "notes": ["Charges from +1 to −1 were calculated, in a supercell of 96 atoms whose images lie 10.7 Å apart. There, at one mean-value k-point, away from Γ, VASP relaxed ten defect structures with PBEsol, and then, with r²SCAN, the best at each charge that the defect held. A relaxation stops, often at its first step in the second functional, once it is predicted to gain under 4 meV more in the first or 8 meV in the second, and that gain is counted. One that runs out of steps may have up to 50 meV left. The size correction (after Kumagai and Oba) uses a static permittivity of 6.7 to 10.3 by axis.", "VASP then ran HSE06 on four of the defect's structures and on the perfect cell, with the atoms held. Those are the states that were stable in r²SCAN or might become so, and the hybrid hasn't tested any other charge. The valence-band top is the perfect cell's highest level, moved by r²SCAN's step from its k-point to the true top, and the gap of 3.9 eV is HSE06's by our DFT code. These values leave out spin–orbit coupling, which hardly changes the ground state's gap.", "No charge more positive than +1 was calculated, so this Sb was never pentavalent, and a level may be missing low in the gap. Only the nearest neighbours are listed, so longer bonds may be left out.", "The remaining notes are on the crystal's structure and ground state.", "The gap in r²SCAN is typically 20 to 30% too narrow, by our tests."], "caution": "Some of these results are doubtful; see the notes after them.", "structure": {"cell": {"a": 12.953, "b": 5.329, "c": 5.065}, "sites": [["Ga", "4b", 0.1195, 0.1704, 0], ["Ga", "4b", 0.2441, 0.681, 0.0185], ["Sn", "2a", 0, 0.6689, 0.3467], ["O", "2a", 0, 0.329, 0.1061], ["O", "4b", 0.1188, 0.8344, 0.0965], ["O", "4b", 0.1425, 0.1784, 0.651], ["O", "4b", 0.2253, 0.3591, 0.1608]], "relaxed_in": "r²SCAN", "starting_structure": "a calculated one from the Alexandria database"}, "values": {"host_band_gap_eV": 3.9, "stable_charges": [1, 0, -1], "further_charges_may_be_stable": true, "transition_levels": [{"charges": "+1/0", "above_valence_band_eV": 3.17, "below_conduction_band_eV": 0.73}, {"charges": "0/-1", "above_valence_band_eV": 3.28, "below_conduction_band_eV": 0.62}]}, "ground_state": {"method": "r²SCAN", "program": "our DFT code", "energy_above_hull_meV_per_atom": 95, "magnetic_order": "none"}, "notes_on_the_results": {"notes": ["As the Fermi level rises through the gap, the defect's charge goes from +1 to 0, then −1. (+1/0) lies 3.17 eV above the valence-band top and 0.73 eV below the conduction-band bottom. (0/−1) lies 3.28 eV above the valence-band top and 0.62 eV below the conduction-band bottom.", "Counting from the valence-band top, the study from r²SCAN's energies, in the same gap, has (+1/0) at 2.66 eV; (0/−1) unsettled at 3.57 eV. That study's energy at a charge of 0 isn't plain r²SCAN's, whose self-interaction tends to spread a carrier. The trapped electron's energy is taken from its orbital, as calculated in the same structure without that carrier.", "At a charge of +1, it has 3 O at 2.03 Å, where Sn had 3 O at 2.18 Å. At a charge of 0, with one unpaired electron and 69% of the atoms' spin on one Sb, it has 2 O at 2.08 Å, where Sn had 3 O at 2.18 Å (of which 1 O is now 2.55 Å away), and lies 0.3 Å off the site. At a charge of −1, it has 2 O at 2.11 Å, where Sn had 3 O at 2.18 Å (of which 1 O is now 3.11 Å away), and lies 0.8 Å off the site, and one O atom has moved 1.0 Å away from the defect's site.", "With self-interaction taken out, the study in r²SCAN traps an electron 1.24 eV from the conduction-band bottom, at a charge of 0. Methods can differ by half an eV or more on such a carrier, even on one structure.", "The charge 0 is stable by only 0.05 eV, which is within this method's error, so it may not be stable at all. HSE06 often makes so wide a gap too narrow, by a few tenths of an eV or, in the widest, by over 2 eV, so levels may lie further from one edge or both than is given, and one just inside the true gap may be missed."], "on_the_method": {"known_error": "Twenty donors' levels were 0.13 eV from measured ones on average, but the eight deeper than 0.1 eV were 0.3 off and the worst 1.2."}}, "run_times": {"this_property": ["Our DFT code, r²SCAN single point (24 atoms, 36 k-points): 19 s on 4 vCPUs (AMD EPYC).", "Our DFT code, HSE06 single point with band energies (24 atoms, 18 k-points, bands at 1 k-point): 94 s on 16 vCPUs (AMD EPYC).", "Our DFT code, r²SCAN single point with band energies (24 atoms, 64 k-points, bands at 4 k-points): 26 s on 4 vCPUs (AMD EPYC).", "Our DFT code, r²SCAN DFPT Γ-point phonons, permittivity and Born charges with their ground state (24 atoms, 36 k-points, further k-points of its own for the field's response): 2.2 min on 16 vCPUs (AMD EPYC).", "pydefect, finite-size charge corrections, 17 runs: 2 to 4 s each on 4 vCPUs, summing to 40 s.", "Its runs, timed or not, include those on the perfect crystal, and the semilocal search for the defect's structures."]}}